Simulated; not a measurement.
{"formula": "Li3Zn2SbO6", "space_group": "C2/m", "property": "point defect", "of": {"defect": "Li vacancy", "site": ["Li", "2a", 0, 0, 0]}, "method": {"name": "HSE06 supercell at one k-point, with the atoms held where r²SCAN left them after a search in PBEsol, and corrected for its size", "program": "VASP 6.6.1, with our DFT code for the band gap and the permittivities, and pydefect 0.10.1 for the correction", "known_error": "This sort of defect wasn't checked systematically, but donors' levels deeper than 0.1 eV were 0.3 eV from measured ones on average, and anion vacancies' 0.5 eV; it binds localised holes less deeply than our study in r²SCAN, by up to 2 eV in the widest gaps."}, "notes": ["The remaining notes are on the crystal's structure and ground state.", "The gap in r²SCAN is typically 20 to 30% too narrow, by our tests."], "caution": "Some of these results are doubtful; see the notes after them.", "structure": {"cell": {"a": 5.246, "b": 9.035, "c": 5.181, "beta": 110.21}, "sites": [["Li", "2a", 0, 0, 0], ["Li", "4g", 0, 0.329, 0], ["Zn", "4h", 0, 0.1664, 0.5], ["Sb", "2d", 0, 0.5, 0.5], ["O", "4i", 0.263, 0, 0.7284], ["O", "8j", 0.235, 0.3425, 0.7356]], "relaxed_in": "r²SCAN", "starting_structure": "a calculated one from the Materials Project"}, "values": {"host_band_gap_eV": 4.55, "stable_charges": [0, -1], "further_charges_may_be_stable": true, "transition_levels": [{"charges": "0/-1", "above_valence_band_eV": null, "below_conduction_band_eV": null}]}, "ground_state": {"method": "r²SCAN", "program": "our DFT code", "energy_above_hull_meV_per_atom": 13, "magnetic_order": "none"}, "notes_on_the_results": {"notes": ["Charges from +1 to −1 were calculated, in a supercell of 96 atoms whose images lie 10.4 Å apart. There, at one mean-value k-point, away from Γ, VASP relaxed eight defect structures with PBEsol, and then, with r²SCAN, the best at each charge that the defect held. A relaxation stops, often at its first step in the second functional, once it is predicted to gain under 4 meV more in the first or 8 meV in the second, and that gain is counted. One that runs out of steps may have up to 50 meV left. The size correction (after Kumagai and Oba) uses a static permittivity of 14 to 25 by axis. Of two sites it is on the one that is lowest at a charge of −1, by 0.04 eV in PBEsol. Its other charges were started only there, and on another site its levels may differ.", "VASP then ran HSE06 on two of the defect's structures and on the perfect cell, with the atoms held. Those are the states that were stable in r²SCAN or might become so, and the hybrid hasn't tested any other charge. The valence-band top is the perfect cell's highest level, moved by r²SCAN's step from its k-point to the true top, and the gap of 4.5 eV is HSE06's by our DFT code. These values leave out spin–orbit coupling, which hardly changes the ground state's gap.", "As the Fermi level rises through the gap, the defect's charge goes from 0 to −1. (0/−1) isn't settled: at a charge of 0, the study in r²SCAN, with self-interaction taken out, traps its hole, and the hybrid binds it less than that study does, and by under 0.6 eV if at all, on a structure from that study. It isn't known whether the defect can turn positive.", "Counting from the valence-band top, the study from r²SCAN's energies, in the same gap, has (0/−1) at 1.04 eV. That study's energy at a charge of 0 isn't plain r²SCAN's, whose self-interaction tends to spread a carrier. The trapped hole's energy is taken from its orbital, as calculated in the same structure without that carrier.", "At a charge of −1, its 6 nearest O (at first 2.13 to 2.29 Å away) move about 0.1 Å outwards.", "With self-interaction taken out, the study in r²SCAN traps a hole 1.04 eV from the valence-band top, at a charge of 0. Methods can differ by half an eV or more on such a carrier, even on one structure.", "These further numbers aren't settled. A state at a charge of 0 isn't counted, since a carrier is bound less than in r²SCAN with its self-interaction taken out. If it is counted, then by HSE06's own states, at 0 and −1, (0/−1) lies 0.39 eV above the valence-band top.", "No starting structure put a second hole into the first one's distortion, so a state with two may lie lower than any here, which would deepen its level or add one.", "The study in r²SCAN has these doubts, which the hybrid hasn't tested. With the Fermi level at the valence-band top, Zn on Li's site and a distant vacancy of Zn together cost 1.0 eV less, so there this vacancy may turn into such a pair.", "HSE06 often makes so wide a gap too narrow, by a few tenths of an eV or, in the widest, by over 2 eV, so levels may lie further from one edge or both than is given, and one just inside the true gap may be missed."]}, "run_times": {"this_property": ["Our DFT code, r²SCAN single point (12 atoms, 100 k-points): 9 s on 4 vCPUs (AMD EPYC).", "Our DFT code, HSE06 single point with band energies (12 atoms, 40 k-points, bands at 2 k-points): 23 s on 16 vCPUs (AMD EPYC).", "Our DFT code, r²SCAN single point with band energies (12 atoms, 180 k-points, bands at 4 k-points): 12 s on 4 vCPUs (AMD EPYC).", "Our DFT code, r²SCAN DFPT Γ-point phonons, permittivity and Born charges with their ground state (12 atoms, 100 k-points, further k-points of its own for the field's response): 21 s on 16 vCPUs (AMD EPYC).", "pydefect, finite-size charge corrections, 15 runs: 2 to 4 s each on 4 vCPUs, summing to 43 s.", "Its runs, timed or not, include those on the perfect crystal, and the semilocal search for the defect's structures."]}}